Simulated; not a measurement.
{"formula": "BaMgIrAl2", "space_group": "P4/mmm", "property": "electric field gradients and quadrupole couplings", "method": {"name": "r²SCAN", "program": "dft", "known_error": "These runs use the DFT code's usual PAW data, as the ground state did."}, "notes": ["The gradients are for atoms at rest. Vzz is the tensor's principal value of largest size. A coupling is the size of eQVzz/h, for the isotope's tabulated quadrupole moment Q (Stone, IAEA, INDC(NDS)-0833, 2021).", "Spin–orbit coupling is left out, which can move the gradients at and beside Ir. In our tests it moved some heavy elements' by next to nothing, and Bi's in Bi₂Se₃ by over half.", "The gradients are those of the magnetic state, whose order, uneven filling of the orbitals or slight distortion can give a site a gradient or an asymmetry that the structure's symmetry forbids. Where it makes a site's atoms differ, the largest is given. An NQR line leaves out the hyperfine field of that order, which would split it."], "caution": "Some of these results are doubtful; see the notes after them.", "structure": {"cell": {"a": 4.826, "c": 5.095}, "sites": [["Ba", "1a", 0, 0, 0], ["Mg", "1c", 0.5, 0.5, 0], ["Ir", "1d", 0.5, 0.5, 0.5], ["Al", "2e", 0, 0.5, 0.5]], "relaxed_in": "r²SCAN", "starting_structure": "a calculated one from the Alexandria database"}, "values": {"sites": {"Ba": {"Vzz_1e21_V_per_m2": -0.8, "asymmetry": 0.0, "isotope": "137Ba", "quadrupole_coupling_size_MHz": 4.54, "highest_NQR_line_MHz": 2.27}, "Mg": {"Vzz_1e21_V_per_m2": -5.19, "asymmetry": 0.0, "isotope": "25Mg", "quadrupole_coupling_size_MHz": 25.0, "highest_NQR_line_MHz": 7.5}, "Ir": {"Vzz_1e21_V_per_m2": 4.42, "asymmetry": 0.0, "Vzz_axis": "along c (towards a neighbouring Mg)", "isotope": "191Ir", "quadrupole_coupling_size_MHz": 87.2, "highest_NQR_line_MHz": 43.6}, "Al": {"Vzz_1e21_V_per_m2": -7.64, "asymmetry": 0.22, "isotope": "27Al", "quadrupole_coupling_size_MHz": 27.1, "highest_NQR_line_MHz": 8.04}}}, "ground_state": {"method": "r²SCAN", "program": "dft", "energy_above_hull_meV_per_atom": 23, "magnetic_order": "ferromagnetic"}, "notes_on_the_results": {"notes": ["At Ir, a coarser mesh of k-points changes the gradient by 7%.", "By Löwdin's projections in the DFT code, Ir's d orbitals hold 8.34 electrons, and dxy + dx²−y² − (dxz + dyz)/2 − dz² is −0.24, with z along the axis of Vzz. These counts move charge from anions to cations, so they compare only between sites with like neighbours, and to about 0.03 electron. A positive imbalance makes Vzz more positive, but uneven p orbitals, which aren't counted, often outweigh it.", "The gradient at Ir is less sure than the known error says.", "At Ba, Mg and Al, a coarser mesh of k-points may change the gradient by up to a quarter, or by 0.04 × 10²¹ V/m² where it is small.", "The remaining notes are on the crystal's structure and ground state.", "DFT often gives a metal weak moments that the real one lacks, so this one's may not be real."]}, "run_times": {"this_property": ["r²SCAN single point with electric field gradients (5 atoms, 3,168 k-points, spin-polarised): 1.9 min on 4 vCPUs (Intel Xeon).", "r²SCAN single point with electric field gradients on a coarser k-mesh as a check (5 atoms, 1,568 k-points, spin-polarised): 2.2 min on 4 vCPUs (Intel Xeon).", "r²SCAN single point (5 atoms, 700 k-points, spin-polarised): 27 s on 4 vCPUs (AMD EPYC).", "Together these used 18 vCPU-minutes."]}}